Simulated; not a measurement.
{"formula": "LiB13C2", "space_group": "Imma", "property": "large polarons", "method": {"name": "r²SCAN, by Fröhlich's model and Feynman's solution of it, from the band masses, the Born charges and the vibrations at Γ", "program": "dft", "known_error": "In our tests on six simple semiconductors and halides, the electrons' coupling lay within 20% of the value that follows from measurements in five (listed by Devreese, arXiv:cond-mat/0004497) and was half of it in CuCl (whose measured phonon we took from memory), and holes, edges of d or f bands and compounds of Pb, Bi or Po weren't tested."}, "notes": ["Masses are in electron masses, at the polar phonons' energy from each band edge, and α is the Fröhlich coupling. The model leaves out short-range forces, which can trap a carrier whatever its α.", "Here k is in the reciprocal vectors of the cell that is given.", "The remaining notes are on the crystal's structure and ground state.", "The gap in r²SCAN is typically 20 to 30% too narrow, by our tests."], "caution": "Some of these results are doubtful; see the notes after them.", "structure": {"cell": {"a": 5.664, "b": 10.81, "c": 8.028}, "sites": [["Li", "4e", 0, 0.25, 0.1962], ["B", "4e", 0, 0.25, 0.8641], ["B", "8h", 0, 0.0738, 0.6772], ["B", "8h", 0, 0.1667, 0.4878], ["B", "16j", 0.1604, 0.0689, 0.3408], ["B", "16j", 0.2469, 0.0717, 0.9485], ["C", "8h", 0, 0.1193, 0.8704]], "relaxed_in": "r²SCAN", "starting_structure": "a calculated one from the Materials Project"}, "values": {"electron_frohlich_coupling": 1.56, "electron_polaron_binding_meV": 46, "electron_polaron_mass_m_e": 1.3, "hole_frohlich_coupling": 2.23, "hole_polaron_binding_meV": 62, "hole_polaron_mass_m_e": 1.9, "mean_longitudinal_polar_phonon_meV": 28}, "ground_state": {"method": "r²SCAN", "program": "dft", "energy_above_hull_meV_per_atom": 0, "magnetic_order": "none"}, "notes_on_the_results": {"notes": ["ε∞ is 6.67 and ε₀ is 12.9, and 1/ε∞ − 1/ε₀, as a mean over directions, is 0.0689. The longitudinal polar modes that screen most lie between 12 and 127 meV. One mean stands for them only roughly.", "Electrons, at a point near k = (0.22, 0, 0): the conductivity mass is 0.88, and α uses ⟨√m⟩² = 1.0. Summed over the polar modes, α is 1.56, and with a mean phonon of 29 meV the length √(ħ/2mω) is 11.6 Å. The polaron is bound by 45.6 meV, and its mass is 1.3. With the band's anisotropy, the coupling adds to the polaron's mass, to first order, as α = 1.99 would in a round band. By direction and band, the masses run from about 0.55 to 3.6 or more, so one mass stands for them only roughly. Another valley at the zone-boundary point k = (0.5, 0, 0.5), 0.10 eV further from the gap, is left out.", "Holes, at the zone-boundary point k = (0, 1, 0): the conductivity mass is 1.2, and α uses ⟨√m⟩² = 1.7. Summed over the polar modes, α is 2.23, and with a mean phonon of 27 meV the length √(ħ/2mω) is 9.1 Å. The polaron is bound by 62.1 meV, and its mass is 1.9. By direction and band, the masses run from about 0.69 to 2.6 or more, so one mass stands for them only roughly.", "Each band within 0.12 eV of an edge is calculated out to 0.4 Å⁻¹ from it, and interpolated smoothly between the calculated directions. The conductivity mass is from the carriers' mean squared speed in those bands, by Boltzmann's weights. Their kT is set to two fifths of the phonons' energy, so that a parabolic band's current would be carried at that energy.", "For the coupling and the range of masses, a band is taken as a parabola in each direction, which understates α and the polaron's mass where it flattens further out. Where it doesn't reach the phonons' energy, the parabola is fitted where it comes nearest to that, and is rough. In the coupling, a split-off band counts by its Boltzmann factor at 300 K, or is left out if it's over 0.04 eV away and flat in some direction. A polaron's mass is the conductivity mass times the factor that Feynman's whole solution gives for the ellipsoid that best fits its band."]}, "run_times": {"this_property": ["r²SCAN DFPT Γ-point phonons, permittivity and Born charges with their ground state (32 atoms, 45 k-points, further k-points of its own for the field's response): 51 s on 16 vCPUs (AMD EPYC).", "r²SCAN DFPT Γ-point phonons with their ground state (32 atoms, 160 k-points): 94 s on 16 vCPUs (AMD EPYC).", "r²SCAN single point with band energies, 2 runs (32 atoms, 45 k-points): 8 s (bands at 56 k-points) and 9 s (bands at 99 k-points) on 16 vCPUs (AMD EPYC).", "r²SCAN single point with band energies, 3 runs (32 atoms, 45 k-points): from 6 s to 8 s (both of those: bands at 6 k-points) on 4 vCPUs (AMD EPYC), summing to 21 s.", "Together these used 45 vCPU-minutes."]}}